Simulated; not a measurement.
{"formula": "Zr2MnFe", "space_group": "Fm-3m", "property": "optical response and colour of a metal", "method": {"name": "r²SCAN", "program": "dft", "known_error": "In our tests on 21 metals, its reflectance near 633 nm missed the measured one by 4 percentage points in the median, but by 19 to 28 in copper, TiN and AuAl₂, and in an earlier test by 38 in VN."}, "notes": ["The spectrum is that of independent particles, without local fields or spin–orbit coupling. The free electrons' damping isn't calculated, but taken as 0.1 eV. The transitions between bands are smeared by 0.1 eV, and their lifetimes, which would smooth peaks and dips, are left out.", "A reflectance is a flat surface's at normal incidence, and the colour is that of its mirror reflection in daylight. They and ε are means over polarisations. The film is free-standing and has that mean ε, and the sunlight is AM1.5G. The sphere is far smaller than the wavelength, and a value for a range is a mean over photon energy.", "These are the figures of the magnetic order that is given, and can change much with that order. The plasma energy and colour can be far off if the moments are false.", "The lowest plasmon is taken as the first energy at which ε₁ rises through zero with an ε₂ under 2, or under 5 if that zero is sharp. The strongest peak of energy loss can lie far higher. Over 8 eV ε₁ often grazes zero, so the plasmon can be many eV wide, and another zero could have counted. Its energy hasn't been tested against measurement.", "The remaining notes are on the crystal's structure and ground state.", "r²SCAN puts the magnetic metals Cr, Fe and Co too low in energy beside many of their compounds, so one that has been made can seem unstable, most of all where that element is among its competing phases.", "r²SCAN can give a metal moments that are too large, or that the real one lacks, and can choose the wrong order."], "structure": {"cell": {"a": 6.596}, "sites": [["Zr", "8c", 0.25, 0.25, 0.25], ["Mn", "4a", 0, 0, 0], ["Fe", "4b", 0.5, 0.5, 0.5]], "relaxed_in": "r²SCAN", "starting_structure": "a calculated one from the Alexandria database"}, "values": {"unscreened_plasma_energy_of_free_electrons_eV": 5.41, "lowest_plasmon_eV": 16.53, "interband_onset_eV": null, "reflectance_percent": {"450 nm": 47, "550 nm": 45, "633 nm": 45, "650 nm": 46}, "permittivity_at_633_nm": {"ε1": 1.2, "ε2": 13}, "interband_ε2": {"0.5 eV": 37, "0.75 eV": 40, "1 eV": 19, "1.25 eV": 15, "1.5 eV": 14, "2 eV": 13, "3 eV": 13, "5 eV": 11}, "colour_CIELAB": {"L*": 73, "a*": 0, "b*": -1, "C*": 1}, "sunlight_absorbed_by_an_opaque_piece_percent": 43, "daylight_through_a_10_nm_film_percent": 31, "absorption_of_a_small_sphere_in_water_um2_per_um3": {"400 to 700 nm": 16, "700 to 1350 nm": 8.0}, "mean_interband_ε2_from_800_to_2500_nm": 23}, "ground_state": {"method": "r²SCAN", "program": "dft", "energy_above_hull_meV_per_atom": 126, "magnetic_order": "ferrimagnetic"}, "notes_on_the_results": {"notes": ["The mean ε₁ first rises through zero at 1.82 eV, but with an ε₂ of 13 that is too damped to count as a plasmon. The lowest zero that is sharp, or has little loss, is the plasmon at 16.53 eV.", "Up to 8 eV, the mean ε₂ of the transitions between bands has a local peak of 15 at 4.3 eV. It is already over 1 at 0.3 eV, the lowest energy that is looked at, so no onset is given. A clear window, in which it stays under 1 just above the plasmon, is looked for only where the plasmon lies under 5 eV.", "The absorption of a small sphere of it in water has no strong, clear peak between 0.5 and 5 eV, but rises to 48 μm² per μm³ by 5 eV. The sphere's plasmon needs ε₁ near −3.5 and a small ε₂."]}, "run_times": {"this_property": ["r²SCAN single point with independent-particle optics (4 atoms, 14×14×14 k-mesh, 72 bands, k·p interpolation between the k-points, spin-polarised): 95 s on 4 vCPUs (Intel Xeon)."]}}